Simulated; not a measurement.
{"formula": "Ca2Au3GaAl4", "space_group": "P-4m2", "property": "electric field gradients and quadrupole couplings", "method": {"name": "r²SCAN", "program": "dft", "known_error": "These runs use's own PAW data, which differ from the ground state's."}, "notes": ["The gradients are for atoms at rest. Vzz is the tensor's principal value of largest size. A coupling is the size of eQVzz/h, for the isotope's tabulated quadrupole moment Q (Stone, IAEA, INDC(NDS)-0833, 2021). A site's number counts its element's sites in the structure's order.", "Spin–orbit coupling is left out, which can move the gradients at and beside Au. In our tests it moved some heavy elements' by next to nothing, and Bi's in Bi₂Se₃ by over half.", "At Ca, Ga, Al1, Al2 and Al3, a coarser mesh of k-points may change the gradient by up to a quarter, or by 0.04 × 10²¹ V/m² where it is small."], "caution": "Some of these results are doubtful; see the notes after them.", "structure": {"cell": {"a": 4.303, "c": 10.795}, "sites": [["Ca", "2g", 0, 0.5, 0.2482], ["Au", "1a", 0, 0, 0], ["Au", "2g", 0, 0.5, 0.6326], ["Ga", "1b", 0.5, 0.5, 0], ["Al", "1c", 0.5, 0.5, 0.5], ["Al", "1d", 0, 0, 0.5], ["Al", "2g", 0, 0.5, 0.8641]], "relaxed_in": "r²SCAN", "starting_structure": "a calculated one from the Alexandria database"}, "values": {"sites": {"Ca": {"Vzz_1e21_V_per_m2": 1.4, "asymmetry": 0.27, "isotope": "43Ca", "quadrupole_coupling_size_MHz": 1.38, "highest_NQR_line_MHz": 0.293}, "Au1": {"Vzz_1e21_V_per_m2": -10.9, "asymmetry": 0.0, "Vzz_axis": "along c", "isotope": "197Au", "quadrupole_coupling_size_MHz": 144, "highest_NQR_line_MHz": 71.9}, "Au2": {"Vzz_1e21_V_per_m2": -2.42, "asymmetry": 0.89, "Vzz_axis": "along c (towards a neighbouring Al)", "isotope": "197Au", "quadrupole_coupling_size_MHz": 32.0, "highest_NQR_line_MHz": 18.0}, "Ga": {"Vzz_1e21_V_per_m2": -6.56, "asymmetry": 0.0, "isotope": "69Ga", "quadrupole_coupling_size_MHz": 27.1, "highest_NQR_line_MHz": 13.6}, "Al1": {"Vzz_1e21_V_per_m2": -0.15, "asymmetry": 0.0, "isotope": "27Al", "quadrupole_coupling_size_MHz": 0.543, "highest_NQR_line_MHz": 0.163}, "Al2": {"Vzz_1e21_V_per_m2": -0.07, "asymmetry": 0.0, "isotope": "27Al", "quadrupole_coupling_size_MHz": 0.261, "highest_NQR_line_MHz": 0.078}, "Al3": {"Vzz_1e21_V_per_m2": -0.65, "asymmetry": 0.65, "isotope": "27Al", "quadrupole_coupling_size_MHz": 2.32, "highest_NQR_line_MHz": 0.649}}}, "ground_state": {"method": "r²SCAN", "program": "dft", "energy_above_hull_meV_per_atom": 25, "magnetic_order": "none"}, "notes_on_the_results": {"notes": ["By Löwdin's projections in the DFT code, Au1's d orbitals hold 9.58 electrons, and dxy + dx²−y² − (dxz + dyz)/2 − dz² is 0.00, with z along the axis of Vzz; Au2's d orbitals hold 9.56 electrons, and dxy + dx²−y² − (dxz + dyz)/2 − dz² is +0.01, with z along the axis of Vzz. These counts move charge from anions to cations, so they compare only between sites with like neighbours, and to about 0.03 electron. A positive imbalance makes Vzz more positive, but uneven p orbitals, which aren't counted, often outweigh it.", "The gradient at Au1 and Au2 is less sure than the known error says. Those of linear gold(I) were 11 to 38% too small, and those of square-planar gold(III) up to 1.9 mm/s off, most of all where the measured one is near zero.", "Where the asymmetry is near 1, Vzz's sign and axis say little."]}, "run_times": {"this_property": ["r²SCAN single point with electric field gradients (10 atoms, 1,960 k-points): 4.0 min on 4 vCPUs (Intel Xeon).", "r²SCAN single point with electric field gradients on a coarser k-mesh as a check (10 atoms, 968 k-points): 1.7 min on 4 vCPUs (Intel Xeon).", "r²SCAN single point (10 atoms, 432 k-points): 28 s on 4 vCPUs (AMD EPYC).", "Together these used 25 vCPU-minutes."]}}